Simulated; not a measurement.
{"material": "amorphous SiO₂/largely crystalline HfO₂ with an oxide layer of 75% Ge and 25% Ti", "family": "dipole layers between amorphous silica and largely crystalline hafnia", "design": {"dopant": "Ge", "codopant": "Ti", "share": 25}, "added_cations_1e14_per_cm2": {"Ge": 5.44, "Ti": 1.81}, "method": "Learned potentials made this structure. NEP89 quenched the two films, and PET-MAD relaxed them, and then, with every mass set to 25 u, melted the middle of the stack at 5000 K, held it at 3200 K for 4.5 ps, cooled it to 1400 K in 9 ps and then to 100 K, and relaxed it. r²SCAN at 500 eV (PAW, Γ point, dipole correction) then relaxed it for up to 12 steps, towards 0.12 eV/Å. Atoms tagged 0 stayed where the potentials put them, and those tagged 2 moved as one body. The undoped stacks' and crystalline oxides' values were calculated beforehand in the DFT code, with the same PAW files. A threshold shift is the vacuum step of a blank, which is the same stack with a layer of HfO₂, less this stack's.", "check_against_measurements": "This method missed its check: for six elements, differences between mean shifts were 0.32 V off, where 0.25 was allowed and predicting no change gives 0.44. That supports a large change's direction, and not its size. The other quantities are unchecked. No measured shift was compared for Ge. Measured with Ti alone, in other stacks: about +0.25 V for 1 nm of its oxide (Maeng et al., Applied Physics Letters 96, 082905, 2010).", "limits": "There is no silicon channel, gate metal or fixed charge, and the layer was put at the interface by hand. The potentials have no explicit long-range electrostatics. PET-MAD's energies favour large dipoles more than r²SCAN's do, so it probably exaggerates differences between layers. The slab's free faces can set its gap. The melt's height is fixed by an assumed volume for each oxide, which the added thickness mostly repeats.", "note": "This is one small glass. Its step scatters from glass to glass by 0.6 to 1.2 V, depending on the layer, so only the mean of many is a prediction. A state's shares are as the DFT code divides it among the atoms, and another division would give other shares.", "zero_of_the_shifts": "The blank only adds HfO₂ to HfO₂, which should shift nothing, yet its vacuum step lies 0.26 ± 0.05 V from that of the stack with no layer, for an unknown cause. So the zero of these shifts is unsure by about that much, and those from the blank were mostly more negative than the measured ones. This layer's mean shift is negative from the blank and positive from the stack with no layer, so the calculation doesn't show which way it moves a threshold.", "threshold_shift_of_all_cells_V": {"mean": -0.03, "standard_error": 0.064, "cells": 124, "mean_from_the_stack_with_no_layer": 0.237}, "r2SCAN": {"vacuum_step_hafnia_less_silica_eV": -1.74, "slab_gap_eV": 3.168, "highest_filled_state_shares": {"O": 0.96, "Si": 0.01, "Hf": 0.01, "Ge": 0.02, "Ti": 0.01}, "lowest_empty_state_shares": {"O": 0.19, "Si": 0.0, "Hf": 0.02, "Ge": 0.02, "Ti": 0.77}, "threshold_shift_V": -0.184, "largest_force_left_eV_per_angstrom": 0.108, "dopants": {"Ge": {"effective_coordination_number": 3.98, "oxygen_bond_angstrom": 1.758, "share_of_its_oxygens_on_Si": 0.38, "share_of_its_oxygens_on_Hf": 0.33}, "Ti": {"effective_coordination_number": 5.14, "oxygen_bond_angstrom": 1.921, "share_of_its_oxygens_on_Si": 0.09, "share_of_its_oxygens_on_Hf": 0.64}}, "Si_O_Si_bridges": 43, "oxygens_on_one_Si": 10, "O_O_bonds": 0}, "structure_from_the_learned_potentials": {"cell_angstrom": [10.5, 10.5, 29.0], "elements": "O O O O O Si O Si O O O O Si O Si O Si O Si O O O O Si O Si Si Si O Si O O O Si O Si Si O Si Si O O Si O O Si O Si O O O O O O O Si Si O O O O Si O O O O O O Si O O Si O O O O Hf O Hf Hf Hf Hf O O O O O O O Hf O O O O O O Hf O Hf Hf O O O O O O Hf O O O O Hf O Hf O O O Hf O Hf O O O O Hf O O O O O Hf Hf Hf O O Hf Hf O O Hf O Hf Hf Hf O O O Ge O O Ge Ge Ti O Ge O O O O Ge Ti O O O O Ge O O", "tags": "111010001010100110011111111010010001111111010010001100111010000001000010112111222221212221211121221211112122112121212222221122122212111112112112111111111111111111111111", "positions_angstrom": [[4.993, 1.419, 10.463], [2.548, 7.68, 10.014], [5.424, 6.597, 10.507], [7.817, 4.798, 8.076], [9.305, 1.457, 14.474], [1.522, 1.25, 6.325], [5.402, 3.393, 7.819], [4.64, 0.647, 6.456], [0.336, 9.396, 13.924], [2.52, 8.545, 5.505], [3.902, 3.95, 9.828], [1.077, 5.396, 6.806], [4.772, 0.091, 9.507], [9.558, 6.74, 8.037], [8.636, 4.002, 6.92], [9.252, 1.135, 9.382], [2.435, 6.876, 11.455], [3.071, 0.876, 6.211], [10.462, 2.067, 8.679], [7.243, 7.837, 14.356], [2.392, 7.81, 12.788], [7.567, 7.136, 9.359], [4.024, 1.158, 14.153], [10.024, 6.232, 11.735], [1.612, 2.092, 13.558], [9.899, 9.368, 12.608], [5.582, 0.775, 14.35], [1.106, 8.886, 6.223], [9.828, 7.868, 11.94], [4.436, 5.568, 5.824], [0.708, 10.421, 5.762], [0.465, 2.48, 10.214], [4.964, 9.688, 5.823], [10.241, 6.297, 6.618], [1.336, 2.779, 5.72], [7.071, 8.948, 13.179], [5.165, 5.534, 11.71], [8.831, 2.329, 11.922], [4.586, 2.937, 10.924], [9.811, 1.476, 10.916], [3.559, 5.748, 11.855], [9.238, 5.515, 10.462], [2.011, 4.146, 6.352], [10.335, 0.082, 11.599], [1.316, 8.785, 7.849], [4.153, 4.334, 8.304], [3.555, 2.793, 12.14], [5.995, 3.208, 6.295], [0.04, 7.7, 5.84], [4.352, 5.691, 7.445], [1.07, 6.008, 11.376], [0.964, 0.763, 15.907], [7.597, 3.036, 6.189], [9.241, 5.176, 5.95], [3.195, 10.124, 9.509], [3.197, 2.458, 13.663], [6.435, 7.847, 10.263], [9.753, 3.099, 7.661], [6.924, 8.237, 11.753], [5.626, 4.54, 5.43], [3.855, 8.33, 7.744], [4.02, 8.399, 6.114], [4.667, 7.1, 5.378], [5.421, 1.825, 5.691], [1.115, 1.322, 7.87], [5.722, 9.269, 9.77], [2.792, 3.655, 7.705], [5.012, 0.698, 8.041], [2.661, 8.774, 8.766], [3.067, 4.83, 5.31], [5.728, 4.005, 11.402], [8.626, 5.834, 9.006], [2.114, 8.581, 15.884], [5.785, 0.287, 19.913], [2.29, 2.031, 23.689], [0.237, 3.714, 15.311], [4.094, 9.564, 19.469], [5.597, 3.516, 16.524], [7.54, 8.429, 23.262], [2.288, 5.843, 22.166], [0.539, 8.43, 23.264], [0.54, 3.179, 23.264], [7.54, 6.956, 21.874], [7.394, 8.14, 17.883], [0.539, 9.681, 21.679], [2.079, 8.357, 19.214], [0.54, 1.708, 21.874], [5.79, 7.284, 23.688], [0.54, 4.43, 21.681], [5.85, 6.898, 18.419], [9.287, 9.723, 23.635], [4.272, 5.482, 18.138], [2.336, 5.581, 19.865], [8.976, 5.742, 15.983], [9.288, 2.031, 23.687], [9.187, 3.022, 19.931], [4.04, 8.429, 23.265], [7.538, 1.706, 21.873], [5.866, 1.59, 17.75], [5.789, 5.842, 22.166], [7.548, 5.571, 18.036], [2.319, 2.996, 19.924], [4.201, 8.052, 17.986], [10.002, 8.634, 16.665], [2.289, 7.282, 23.69], [9.401, 8.302, 19.399], [5.788, 0.593, 22.163], [9.289, 7.282, 23.689], [4.004, 0.643, 18.087], [6.094, 5.892, 16.026], [4.037, 4.429, 21.683], [0.499, 9.474, 19.65], [7.539, 9.68, 21.678], [2.549, 6.723, 18.04], [4.037, 9.679, 21.68], [5.861, 5.558, 20.064], [2.287, 9.724, 23.638], [2.288, 0.594, 22.164], [0.54, 6.957, 21.875], [9.289, 0.594, 22.163], [5.789, 2.033, 23.688], [5.788, 4.474, 23.64], [5.956, 0.832, 15.911], [9.27, 5.527, 20.007], [7.539, 3.178, 23.264], [4.039, 1.707, 21.875], [0.457, 2.958, 18.103], [4.039, 6.955, 21.878], [7.537, 4.43, 21.681], [2.286, 4.474, 23.641], [7.554, 4.238, 19.574], [9.29, 5.843, 22.165], [7.503, 9.499, 19.506], [7.888, 3.764, 14.645], [7.597, 0.528, 18.11], [2.15, 1.68, 18.438], [4.028, 4.11, 19.6], [9.289, 4.472, 23.637], [2.344, 0.291, 20.045], [9.31, 1.689, 18.499], [5.79, 9.724, 23.637], [0.477, 4.453, 19.516], [9.207, 7.09, 17.679], [4.039, 3.178, 23.265], [6.5, 1.799, 13.455], [9.525, 5.378, 13.043], [0.475, 0.428, 18.293], [8.12, 2.372, 13.542], [5.751, 3.049, 19.317], [3.489, 3.682, 14.688], [3.936, 4.295, 16.298], [5.887, 6.758, 14.527], [7.355, 4.408, 16.28], [4.348, 7.502, 14.619], [10.131, 5.274, 14.707], [3.285, 3.226, 17.592], [5.815, 8.294, 19.884], [5.813, 9.854, 13.607], [8.416, 9.814, 13.098], [0.626, 9.495, 15.636], [2.538, 7.298, 14.582], [9.212, 0.309, 20.08], [0.533, 6.055, 18.067], [0.915, 6.415, 14.646], [7.87, 3.058, 17.624], [0.412, 2.05, 14.796], [5.944, 5.774, 13.101], [2.957, 5.811, 16.148]]}, "structure_after_r2SCAN": {"cell_angstrom": [10.5, 10.5, 29.0], "elements": "O O O O O Si O Si O O O O Si O Si O Si O Si O O O O Si O Si Si Si O Si O O O Si O Si Si O Si Si O O Si O O Si O Si O O O O O O O Si Si O O O O Si O O O O O O Si O O Si O O O O Hf O Hf Hf Hf Hf O O O O O O O Hf O O O O O O Hf O Hf Hf O O O O O O Hf O O O O Hf O Hf O O O Hf O Hf O O O O Hf O O O O O Hf Hf Hf O O Hf Hf O O Hf O Hf Hf Hf O O O Ge O O Ge Ge Ti O Ge O O O O Ge Ti O O O O Ge O O", "tags": "111010001010100110011111111010010001111111010010001100111010000001000010112111222221212221211121221211112122112121212222221122122212111112112112111111111111111111111111", "positions_angstrom": [[5.042, 1.418, 10.431], [2.566, 7.628, 9.944], [5.411, 6.57, 10.508], [7.817, 4.798, 8.076], [9.269, 1.429, 14.594], [1.522, 1.25, 6.325], [5.402, 3.393, 7.819], [4.64, 0.647, 6.456], [0.26, 9.313, 13.993], [2.52, 8.545, 5.505], [3.942, 4.022, 9.831], [1.077, 5.396, 6.806], [4.777, 0.079, 9.499], [9.558, 6.74, 8.037], [8.636, 4.002, 6.92], [9.306, 1.096, 9.409], [2.422, 6.865, 11.377], [3.071, 0.876, 6.211], [10.462, 2.067, 8.679], [7.287, 7.968, 14.244], [2.328, 7.894, 12.629], [7.524, 7.099, 9.28], [3.971, 1.039, 13.816], [10.046, 6.24, 11.681], [1.473, 1.876, 13.298], [9.983, 9.36, 12.57], [5.537, 0.747, 14.073], [1.106, 8.886, 6.223], [9.901, 7.877, 11.883], [4.436, 5.568, 5.824], [0.708, 10.421, 5.762], [0.511, 2.485, 10.194], [4.964, 9.688, 5.823], [10.241, 6.297, 6.618], [1.336, 2.779, 5.72], [7.154, 8.998, 12.998], [5.142, 5.526, 11.725], [8.975, 2.257, 11.961], [4.568, 2.921, 10.872], [9.931, 1.432, 10.92], [3.541, 5.783, 11.911], [9.23, 5.52, 10.446], [2.011, 4.146, 6.352], [10.515, 0.047, 11.581], [1.316, 8.785, 7.849], [4.153, 4.334, 8.304], [3.363, 2.715, 11.888], [5.995, 3.208, 6.295], [0.04, 7.7, 5.84], [4.352, 5.691, 7.445], [1.082, 5.966, 11.302], [1.198, 0.741, 15.719], [7.597, 3.036, 6.189], [9.241, 5.176, 5.95], [3.198, 10.114, 9.525], [3.047, 2.285, 13.382], [6.424, 7.811, 10.204], [9.753, 3.099, 7.661], [7.053, 8.169, 11.641], [5.626, 4.54, 5.43], [3.855, 8.33, 7.744], [4.02, 8.399, 6.114], [4.667, 7.1, 5.378], [5.421, 1.825, 5.691], [1.115, 1.322, 7.87], [5.71, 9.244, 9.759], [2.792, 3.655, 7.705], [5.012, 0.698, 8.041], [2.661, 8.774, 8.766], [3.067, 4.83, 5.31], [5.654, 3.969, 11.498], [8.626, 5.834, 9.006], [2.148, 8.433, 15.839], [5.775, 0.326, 19.456], [2.27, 2.036, 23.272], [0.361, 3.701, 15.03], [4.049, 9.56, 19.068], [5.556, 3.603, 16.099], [7.52, 8.434, 22.845], [2.268, 5.848, 21.75], [0.52, 8.435, 22.848], [0.52, 3.184, 22.847], [7.52, 6.961, 21.457], [7.481, 8.062, 17.597], [0.519, 9.686, 21.263], [2.11, 8.356, 18.886], [0.52, 1.712, 21.458], [5.771, 7.289, 23.271], [0.52, 4.436, 21.265], [5.825, 6.906, 18.038], [9.268, 9.728, 23.219], [4.19, 5.563, 17.784], [2.324, 5.594, 19.518], [9.002, 5.709, 15.844], [9.269, 2.036, 23.271], [9.173, 3.046, 19.542], [4.02, 8.434, 22.848], [7.519, 1.711, 21.457], [5.868, 1.516, 17.479], [5.769, 5.848, 21.749], [7.494, 5.512, 17.755], [2.256, 3.01, 19.526], [4.221, 8.105, 17.584], [10.265, 8.695, 16.954], [2.269, 7.287, 23.274], [9.323, 8.244, 19.313], [5.768, 0.598, 21.747], [9.269, 7.287, 23.273], [3.952, 0.64, 17.701], [6.12, 6.077, 15.881], [4.017, 4.434, 21.266], [0.441, 9.425, 19.187], [7.519, 9.685, 21.262], [2.542, 6.816, 17.594], [4.018, 9.684, 21.264], [5.817, 5.551, 19.672], [2.267, 9.729, 23.222], [2.269, 0.599, 21.748], [0.52, 6.962, 21.458], [9.27, 0.599, 21.746], [5.769, 2.038, 23.272], [5.769, 4.48, 23.224], [5.865, 0.778, 15.638], [9.284, 5.58, 19.497], [7.519, 3.183, 22.848], [4.02, 1.712, 21.458], [0.423, 2.955, 17.68], [4.019, 6.96, 21.461], [7.517, 4.435, 21.264], [2.266, 4.478, 23.224], [7.465, 4.152, 19.211], [9.27, 5.848, 21.749], [7.513, 9.466, 19.128], [7.947, 3.782, 14.445], [7.613, 0.478, 17.708], [2.126, 1.658, 18.031], [3.955, 4.162, 19.198], [9.269, 4.477, 23.221], [2.308, 0.292, 19.635], [9.277, 1.699, 18.113], [5.77, 9.729, 23.221], [0.535, 4.399, 19.107], [9.203, 6.87, 17.711], [4.02, 3.183, 22.849], [6.506, 1.821, 13.3], [9.509, 5.397, 12.958], [0.437, 0.486, 17.963], [8.147, 2.299, 13.505], [5.688, 3.053, 18.94], [3.296, 3.499, 14.408], [3.876, 4.223, 15.89], [5.883, 6.948, 14.401], [7.29, 4.463, 16.004], [4.359, 7.72, 14.376], [10.163, 5.262, 14.583], [3.242, 3.273, 17.25], [5.789, 8.333, 19.496], [5.843, 9.876, 13.273], [8.481, 9.889, 12.917], [0.705, 9.46, 15.669], [2.561, 7.296, 14.365], [9.187, 0.315, 19.671], [0.619, 5.973, 17.683], [0.918, 6.44, 14.482], [7.768, 3.031, 17.285], [0.426, 1.994, 14.667], [5.943, 5.814, 13.094], [3.075, 5.802, 15.685]]}, "run_times": ["melt and quench of 2 cells with the learned potential PET-MAD, 64 runs (168 atoms): 2,478 to 6,967 s each on 4 vCPUs (AMD EPYC, Intel Xeon).", "r²SCAN relaxation, 127 runs (168 atoms): 91 to 1,007 s each on 16 vCPUs (AMD EPYC, Intel Xeon).", "HSE06 single point, 4 runs (168 atoms): 656 to 1,028 s each on 16 vCPUs (AMD EPYC, Intel Xeon)."]}